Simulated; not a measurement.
{"material": "amorphous Zn₀.₉Y₀.₁O₁.₀₅ on InAlAs₂", "family": "amorphous insulators on silicon, germanium and other cubic channels", "design": {"channel": "InAlAs2", "host": "Zn", "guest": "Y", "share": 0.1, "nitrogen": 0}, "what": "one cell of amorphous Zn₀.₉Y₀.₁O₁.₀₅", "formula": "Y6Zn58O67", "method": "Quenched from the melt with the learned potential PET-MAD, which also gave the vibrations, and relaxed with its cell in r²SCAN (our DFT code). The gap with vibrations is from one snapshot, so its difference from the gap at rest is noisy. A gap is at Γ. It passes over one filled level for every 20 anions, and up to as many empty ones that are spread over fewer than ten atoms. The optical permittivity is from r²SCAN in VASP.", "check_against_measurements": {"summary": "This method failed its check, against internal photoemission from one group on 12 channels and photoemission from seven groups on silicon. Between channels, a change in the insulator's conduction edge over the channel's valence edge was 0.68 eV off (root mean square), where 0.5 was allowed and predicting no change gives 0.70. A change of insulator was 0.69 eV off for electrons, against 0.64, and 0.87 for holes, against 0.92. Without silica, both were about twice as far off as predicting no change. Against internal photoemission, the conduction edges of insulators other than silica lay 0.5 eV too low on silicon, on average, and 0.5 eV too high on germanium. Barriers for holes were 0.7 eV too high on average, and Al₂O₃'s and HfO₂'s on silicon 0.9 to 2.3 eV too high. Nine of the alloy channels weren't compared, SiGe among them. The channel's gap, which the barrier for electrons subtracts, is unchecked, as are the density, the permittivity and the bonds.", "properties": {}}, "caveats": ["By our own rule, a cell is partly crystallised if its cations' strongest Bragg peak is over half a perfect crystal's. Glassy ones have 0.15 to 0.4 of it, and some lie between.", "The hybrid's gaps of these glasses can miss those of real films by about 2 eV either way. Silica's is 9.9 eV against a measured 8.9 (Afanas'ev and Stesmans, 2000)."], "quench_ps": 15.9, "partly_crystallised": false, "density_g_cm3": 5.347, "optical_permittivity_zz": 4.154, "gap_ev": {"r2scan": 1.642, "hse06": 2.83, "dielectric_dependent_pbe0": 3.465, "dielectric_dependent_pbe0_with_vibrations": 3.211}, "cations": {"Y": {"anions_around": 6.667, "median_bond_angstrom": 2.312}, "Zn": {"anions_around": 3.948, "median_bond_angstrom": 1.978}}, "largest_force_left_ev_angstrom": 0.028, "structure_from_learned_potential": {"lattice_angstrom": [[11.869, 0.0, 0.0], [0.0, 11.869, 0.0], [0.0, 0.0, 11.869]], "sites_fractional": [["O", 0.0592, 0.7194, 0.8832], ["Zn", 0.1567, 0.8672, 0.909], ["Zn", 0.0313, 0.2851, 0.482], ["O", 0.5481, 0.4147, 0.6736], ["Zn", 0.8196, 0.9497, 0.8444], ["O", 0.2995, 0.7795, 0.9314], ["Zn", 0.2775, 0.6258, 0.5317], ["O", 0.1572, 0.5233, 0.0027], ["Zn", 0.2795, 0.9811, 0.7108], ["O", 0.7847, 0.125, 0.1674], ["O", 0.9234, 0.7303, 0.6367], ["Zn", 0.1913, 0.6811, 0.0033], ["O", 0.1453, 0.9311, 0.3359], ["O", 0.3205, 0.4707, 0.5585], ["Zn", 0.8956, 0.2386, 0.2255], ["Zn", 0.2605, 0.1559, 0.5625], ["O", 0.5879, 0.0598, 0.6793], ["O", 0.3938, 0.0317, 0.812], ["O", 0.259, 0.3764, 0.772], ["Zn", 0.2403, 0.4268, 0.3965], ["O", 0.6817, 0.6788, 0.6041], ["Zn", 0.3829, 0.8224, 0.5549], ["O", 0.0264, 0.0708, 0.187], ["Zn", 0.1205, 0.4458, 0.1504], ["O", 0.7031, 0.533, 0.196], ["O", 0.8586, 0.5547, 0.4013], ["Zn", 0.1422, 0.9453, 0.1675], ["Zn", 0.0647, 0.8221, 0.4291], ["Zn", 0.0418, 0.5504, 0.8851], ["O", 0.3036, 0.7315, 0.6622], ["O", 0.531, 0.7017, 0.04], ["Zn", 0.9501, 0.2148, 0.7507], ["Zn", 0.9282, 0.4517, 0.7042], ["Zn", 0.7218, 0.1486, 0.0229], ["Zn", 0.6126, 0.2486, 0.2624], ["Zn", 0.054, 0.6865, 0.186], ["O", 0.1448, 0.897, 0.7464], ["O", 0.7811, 0.5049, 0.7016], ["Zn", 0.6424, 0.7692, 0.4753], ["Zn", 0.2806, 0.4604, 0.9126], ["O", 0.9063, 0.4661, 0.899], ["Zn", 0.0459, 0.0649, 0.3697], ["Zn", 0.8119, 0.5747, 0.9857], ["Zn", 0.2854, 0.9779, 0.3867], ["O", 0.1776, 0.1246, 0.6987], ["Zn", 0.6708, 0.4049, 0.0921], ["O", 0.7614, 0.3083, 0.3068], ["O", 0.4457, 0.9736, 0.0368], ["O", 0.9398, 0.052, 0.7687], ["Y", 0.4805, 0.3476, 0.5023], ["O", 0.0412, 0.2217, 0.911], ["O", 0.3259, 0.9815, 0.5469], ["O", 0.4133, 0.1998, 0.5918], ["O", 0.3481, 0.8029, 0.2038], ["Zn", 0.939, 0.7773, 0.9885], ["O", 0.7171, 0.0369, 0.4513], ["Y", 0.0987, 0.7219, 0.6891], ["Zn", 0.4484, 0.2819, 0.9819], ["Zn", 0.4995, 0.5939, 0.3879], ["Zn", 0.0366, 0.578, 0.4038], ["Zn", 0.392, 0.4, 0.1846], ["Y", 0.6852, 0.3823, 0.8197], ["Y", 0.5296, 0.0585, 0.5011], ["O", 0.7583, 0.3035, 0.9937], ["O", 0.9071, 0.6562, 0.0988], ["Zn", 0.8601, 0.8861, 0.5731], ["Zn", 0.7736, 0.1798, 0.4125], ["O", 0.2324, 0.3296, 0.1801], ["Zn", 0.8849, 0.9962, 0.1348], ["O", 0.6853, 0.0392, 0.9083], ["O", 0.4461, 0.9825, 0.338], ["Zn", 0.0206, 0.0517, 0.9123], ["Zn", 0.533, 0.9758, 0.8922], ["O", 0.7972, 0.8039, 0.4377], ["O", 0.5388, 0.3023, 0.1345], ["O", 0.7674, 0.8825, 0.7086], ["Zn", 0.405, 0.8088, 0.0525], ["Zn", 0.2697, 0.2185, 0.3033], ["Y", 0.1429, 0.1937, 0.0871], ["Zn", 0.6987, 0.1304, 0.7664], ["O", 0.2686, 0.0898, 0.2011], ["O", 0.128, 0.6854, 0.5043], ["O", 0.2934, 0.2152, 0.9621], ["Zn", 0.7891, 0.7039, 0.7343], ["Zn", 0.6363, 0.7439, 0.9256], ["O", 0.9867, 0.7223, 0.3258], ["O", 0.3675, 0.3432, 0.3535], ["Zn", 0.4667, 0.8191, 0.3158], ["O", 0.5353, 0.8211, 0.822], ["Zn", 0.839, 0.6518, 0.5245], ["O", 0.6004, 0.7237, 0.3167], ["O", 0.5364, 0.8696, 0.5408], ["Zn", 0.6499, 0.5223, 0.603], ["Zn", 0.3201, 0.0535, 0.9569], ["O", 0.9384, 0.1898, 0.3901], ["O", 0.1632, 0.0117, 0.9894], ["Zn", 0.4978, 0.553, 0.9608], ["O", 0.171, 0.1784, 0.4307], ["Zn", 0.6078, 0.8897, 0.6876], ["O", 0.6014, 0.4852, 0.4451], ["O", 0.5454, 0.251, 0.8569], ["Zn", 0.9229, 0.3279, 0.9849], ["O", 0.1141, 0.8017, 0.0914], ["O", 0.5745, 0.2172, 0.4133], ["Zn", 0.7655, 0.9425, 0.3396], ["Zn", 0.3912, 0.7315, 0.8007], ["Zn", 0.3969, 0.4606, 0.7136], ["O", 0.0009, 0.3264, 0.1317], ["O", 0.0724, 0.5387, 0.7216], ["O", 0.0162, 0.3204, 0.6462], ["O", 0.9145, 0.94, 0.9782], ["O", 0.4293, 0.5538, 0.2407], ["O", 0.0993, 0.4352, 0.4639], ["O", 0.7929, 0.2526, 0.7505], ["Zn", 0.4094, 0.0144, 0.1847], ["Zn", 0.5672, 0.6218, 0.1772], ["O", 0.1593, 0.5685, 0.2581], ["Zn", 0.2981, 0.6577, 0.2582], ["Zn", 0.7367, 0.461, 0.3481], ["O", 0.3978, 0.571, 0.8325], ["Y", 0.8118, 0.6986, 0.2637], ["O", 0.8066, 0.8745, 0.2078], ["O", 0.3798, 0.7042, 0.4233], ["O", 0.6565, 0.512, 0.9564], ["Zn", 0.1981, 0.2324, 0.8224], ["Zn", 0.0549, 0.0109, 0.6595], ["O", 0.7898, 0.7212, 0.8975], ["Zn", 0.4661, 0.1675, 0.7435], ["O", 0.4004, 0.4356, 0.0199], ["Zn", 0.1592, 0.4233, 0.6417], ["O", 0.0004, 0.9522, 0.5176]]}, "structure_after_r2scan": {"lattice_angstrom": [[11.709, -0.271, -0.041], [-0.271, 12.085, -0.162], [-0.041, -0.162, 11.854]], "sites_fractional": [["O", 0.0541, 0.7137, 0.8817], ["Zn", 0.1573, 0.8667, 0.9132], ["Zn", 0.0321, 0.287, 0.4727], ["O", 0.5505, 0.4144, 0.678], ["Zn", 0.817, 0.9593, 0.8437], ["O", 0.2968, 0.7783, 0.9328], ["Zn", 0.2723, 0.6194, 0.5336], ["O", 0.1517, 0.5232, 0.9989], ["Zn", 0.2804, 0.9786, 0.7102], ["O", 0.7831, 0.1209, 0.1691], ["O", 0.925, 0.7388, 0.6378], ["Zn", 0.1831, 0.6807, 0.0013], ["O", 0.1422, 0.9348, 0.3321], ["O", 0.3133, 0.4678, 0.5658], ["Zn", 0.894, 0.2402, 0.2251], ["Zn", 0.2591, 0.1511, 0.5595], ["O", 0.5894, 0.0604, 0.6808], ["O", 0.3951, 0.0301, 0.8165], ["O", 0.2637, 0.3727, 0.779], ["Zn", 0.2424, 0.4123, 0.4067], ["O", 0.6838, 0.6758, 0.6057], ["Zn", 0.3793, 0.8181, 0.5532], ["O", 0.0281, 0.0731, 0.1862], ["Zn", 0.1209, 0.4457, 0.1515], ["O", 0.6981, 0.5351, 0.1992], ["O", 0.8584, 0.5599, 0.3998], ["Zn", 0.1386, 0.9524, 0.1643], ["Zn", 0.0659, 0.8245, 0.4308], ["Zn", 0.0336, 0.5472, 0.8782], ["O", 0.3022, 0.73, 0.6637], ["O", 0.532, 0.703, 0.0422], ["Zn", 0.9569, 0.2157, 0.7501], ["Zn", 0.9319, 0.4447, 0.678], ["Zn", 0.7204, 0.1526, 0.028], ["Zn", 0.6037, 0.2539, 0.2656], ["Zn", 0.0519, 0.6967, 0.1822], ["O", 0.1421, 0.8955, 0.7503], ["O", 0.7881, 0.4955, 0.6893], ["Zn", 0.6417, 0.7672, 0.4825], ["Zn", 0.2789, 0.4648, 0.9173], ["O", 0.8956, 0.4637, 0.9024], ["Zn", 0.044, 0.066, 0.3683], ["Zn", 0.8101, 0.5783, 0.986], ["Zn", 0.2875, 0.9664, 0.3857], ["O", 0.1845, 0.1207, 0.6999], ["Zn", 0.6709, 0.4066, 0.0938], ["O", 0.7603, 0.3114, 0.3034], ["O", 0.4452, 0.9716, 0.0407], ["O", 0.9411, 0.0552, 0.7661], ["Y", 0.4854, 0.3412, 0.5074], ["O", 0.0449, 0.2224, 0.9112], ["O", 0.3244, 0.9738, 0.5467], ["O", 0.4162, 0.1933, 0.5915], ["O", 0.3489, 0.7954, 0.2066], ["Zn", 0.9368, 0.7817, 0.9858], ["O", 0.7151, 0.0365, 0.448], ["Y", 0.0997, 0.7198, 0.6903], ["Zn", 0.4541, 0.2853, 0.9771], ["Zn", 0.4984, 0.5893, 0.3886], ["Zn", 0.0376, 0.58, 0.3935], ["Zn", 0.3917, 0.399, 0.1816], ["Y", 0.6986, 0.3865, 0.8199], ["Y", 0.5328, 0.0547, 0.5025], ["O", 0.7567, 0.3042, 0.9997], ["O", 0.9007, 0.6651, 0.098], ["Zn", 0.8624, 0.89, 0.5745], ["Zn", 0.7668, 0.1803, 0.4046], ["O", 0.2318, 0.3321, 0.1844], ["Zn", 0.8808, 0.9963, 0.1336], ["O", 0.686, 0.0424, 0.9105], ["O", 0.4481, 0.9768, 0.339], ["Zn", 0.0237, 0.0518, 0.9083], ["Zn", 0.5312, 0.9755, 0.8969], ["O", 0.7971, 0.8063, 0.4401], ["O", 0.5342, 0.3043, 0.1373], ["O", 0.7663, 0.8851, 0.708], ["Zn", 0.405, 0.807, 0.0556], ["Zn", 0.2735, 0.2171, 0.3019], ["Y", 0.1431, 0.1953, 0.0863], ["Zn", 0.6945, 0.1401, 0.7772], ["O", 0.2749, 0.0939, 0.1968], ["O", 0.1272, 0.6875, 0.5028], ["O", 0.2985, 0.2123, 0.9643], ["Zn", 0.7892, 0.7185, 0.7345], ["Zn", 0.6357, 0.7498, 0.9273], ["O", 0.9864, 0.7265, 0.3244], ["O", 0.3723, 0.3408, 0.3598], ["Zn", 0.4705, 0.8159, 0.3167], ["O", 0.536, 0.8236, 0.825], ["Zn", 0.8418, 0.656, 0.5235], ["O", 0.5992, 0.7211, 0.3201], ["O", 0.5363, 0.8683, 0.5414], ["Zn", 0.6521, 0.5211, 0.6028], ["Zn", 0.3233, 0.0547, 0.9633], ["O", 0.9343, 0.1869, 0.3853], ["O", 0.1619, 0.0143, 0.9889], ["Zn", 0.501, 0.5543, 0.9586], ["O", 0.171, 0.1839, 0.4306], ["Zn", 0.6044, 0.8964, 0.691], ["O", 0.5978, 0.4839, 0.4449], ["O", 0.5544, 0.2493, 0.8541], ["Zn", 0.9242, 0.3307, 0.9847], ["O", 0.1116, 0.8092, 0.0849], ["O", 0.5803, 0.2149, 0.4172], ["Zn", 0.7665, 0.9397, 0.3417], ["Zn", 0.3891, 0.7307, 0.8031], ["Zn", 0.4014, 0.4597, 0.7186], ["O", 0.0018, 0.3232, 0.1306], ["O", 0.074, 0.5363, 0.7166], ["O", 0.0235, 0.3176, 0.6388], ["O", 0.9132, 0.9409, 0.9756], ["O", 0.4244, 0.5511, 0.2409], ["O", 0.0935, 0.4361, 0.442], ["O", 0.8008, 0.255, 0.7541], ["Zn", 0.4131, 0.016, 0.1888], ["Zn", 0.5637, 0.6209, 0.1765], ["O", 0.1471, 0.5791, 0.2447], ["Zn", 0.2964, 0.6524, 0.261], ["Zn", 0.7354, 0.4614, 0.3469], ["O", 0.397, 0.574, 0.8342], ["Y", 0.8095, 0.7011, 0.2646], ["O", 0.8055, 0.8733, 0.208], ["O", 0.3783, 0.6952, 0.4253], ["O", 0.656, 0.5082, 0.9584], ["Zn", 0.2053, 0.2278, 0.8256], ["Zn", 0.0574, 0.007, 0.6621], ["O", 0.7868, 0.7196, 0.8961], ["Zn", 0.4657, 0.1625, 0.7435], ["O", 0.4042, 0.4343, 0.0165], ["Zn", 0.1664, 0.4193, 0.6535], ["O", 0.0041, 0.9559, 0.5152]]}, "run_times": ["r²SCAN and HSE06 on the channel's crystal in our DFT code (8 atoms): 322 s on 16 vCPUs (Intel Xeon).", "melt, quench and vibrations of the glass with PET-MAD, 6 runs (131 atoms): 2,338 to 2,551 s each on 4 vCPUs (AMD EPYC).", "r²SCAN relaxation of the glass in our DFT code, 6 runs (131 atoms): 335 to 768 s each on 16 vCPUs (Intel Xeon).", "levels of the glass in our DFT code, once with HSE06 and twice with dielectric-dependent PBE0, 6 runs (131 atoms): 613 to 1,417 s each on 16 vCPUs (AMD EPYC, Intel Xeon).", "melt and quench of the insulator on the channel with PET-MAD, 10 runs (295 atoms): 610 to 1,778 s each on 16 vCPUs (AMD EPYC, Intel Xeon).", "r²SCAN relaxation of the stack in our DFT code, 10 runs (295 atoms): 332 to 806 s each on 16 vCPUs (AMD EPYC, Intel Xeon)."]}